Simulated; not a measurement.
{"formula": "SrLa2Ag3", "space_group": "P4/mmm", "property": "relaxed structure and formation energy", "method": {"name": "r²SCAN", "program": "dft", "known_error": "On alloys and other crystals with few anions or none in our tests, it missed measured formation enthalpies by 0.05 eV per atom and volumes by 1.5% on average. Its competing phases and elements may have used any of our builds. Put on one zero, their energies agreed within 0.13 meV per atom in nine of ten, but about one magnetic run in fifty ended in another state."}, "notes": ["A learned potential took the relaxation's first steps, and DFT finished it. No distortion of lower symmetry was looked for, except any that an order of spins or orbitals brings, so the crystal may be unstable against one.", "The hull is built from a list of measured and predicted phases of these elements, in the same method. Most of those were relaxed by a learned potential and then loosely by DFT, which in a few left the potential's cell as it was.", "In our tests the cohesive energies of 22 transition metals missed by 0.4 eV per atom on average, and a compound carries its elements' errors in proportion.", "The states at the Fermi level are averaged over about 0.1 eV.", "A label such as Ag1 counts that element's sites, in the structure's order.", "The formation energy is relative to fcc Sr (ferromagnetic in r²SCAN, unlike the real metal; the moments lower that metal by about 8 meV per Sr atom), double hcp La and fcc Ag.", "Our list of phases has no other structure of this formula, so none was compared."], "values": {"formation_energy_eV_per_atom": -0.256, "energy_above_hull_meV_per_atom": 19, "cohesive_energy_eV_per_atom": 3.3, "band_gap_eV": 0.0, "states_at_fermi_level_per_eV_per_atom": 0.79, "unenhanced_sommerfeld_coefficient_mJ_per_K2_per_mol_of_atoms": 1.85, "density_g_per_cm3": 6.7, "volume_Å3_per_atom": 28.45, "magnetic_order": "none", "dimensions_of_bonding": 3, "is_polar": false, "nearest_neighbours_Å": {"La–Ag": 3.24, "Sr–Ag": 3.44}, "neighbours": {"Sr": "8 Ag at 3.44 Å, 4 Sr at 3.84 Å and 2 La at 3.88 Å", "La": "8 Ag (4 at 3.24 and 4 at 3.32 Å), 5 La (1 at 3.83 and 4 at 3.84 Å) and 1 Sr at 3.88 Å", "Ag1": "8 La at 3.32 Å and 2 Ag at 3.68 Å", "Ag2": "4 La at 3.24 Å, 4 Sr at 3.44 Å and 1 Ag at 3.68 Å"}, "lowest_mixture_of_other_formulas": [{"formula": "LaAg", "space_group": "Pnma", "share_of_atoms": 0.667, "formation_energy_eV_per_atom": -0.268, "structure_is_by_analogy": true}, {"formula": "SrAg", "space_group": "Pnma", "share_of_atoms": 0.333, "formation_energy_eV_per_atom": -0.29, "structure_is_from": "the Materials Project"}], "energy_above_that_mixture_meV_per_atom": 19}, "structure": {"cell": {"a": 3.838, "c": 11.587}, "sites": [["Sr", "1a", 0, 0, 0], ["La", "2g", 0, 0, 0.3348], ["Ag", "1d", 0.5, 0.5, 0.5], ["Ag", "2h", 0.5, 0.5, 0.1823]], "relaxed_in": "r²SCAN", "before_relaxation": {"source": "a calculated one from the Alexandria database", "space_group": "P4/mmm", "cell": {"a": 3.839, "c": 11.728}, "sites": [["Sr", "1a", 0, 0, 0], ["La", "2g", 0, 0, 0.3352], ["Ag", "1d", 0.5, 0.5, 0.5], ["Ag", "2h", 0.5, 0.5, 0.1814]]}}, "notes_on_the_results": {"notes": ["The relaxed crystal is itself among the listed phases, one from Alexandria.", "No lower state came from starting with parallel or opposed spins."]}, "run_times": {"relaxation_and_ground_state": ["The learned potential PET-MAD, first guess at the structure, which DFT may not use (6 atoms): 16 s on 4 vCPUs (AMD EPYC).", "r²SCAN single point, 13 runs: from 7 s (6 atoms, 243 k-points, light settings) to 29 s (12 atoms, 100 k-points, spin-polarised, light settings) on 4 vCPUs (AMD EPYC), summing to 3.4 min.", "r²SCAN single point (12 atoms, 128 k-points, spin-polarised, light settings): 12 s on 16 vCPUs (AMD EPYC).", "r²SCAN relaxation (6 atoms, 256 k-points, 5 steps): 18 s on 4 vCPUs (AMD EPYC).", "r²SCAN single point with band energies (6 atoms, 256 k-points, bands at 126 k-points): 15 s on 4 vCPUs (AMD EPYC).", "Together these used 20 vCPU-minutes."]}}